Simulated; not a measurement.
{"formula": "LaScGe", "space_group": "I4/mmm", "property": "surface energy and work function", "of": {"face": "(1 0 1)", "terminations": ["Sc, with La at 0.75 Å beneath it as cut", "La, with Ge at 0.87 Å beneath it as cut"]}, "method": {"name": "r²SCAN on a slab", "program": "dft", "known_error": "In our r²SCAN tests on four faces of Fe and Ni, work functions were 0.25 to 1.0 eV too low, and Fe's mean surface energy matched measurement; other magnets' are untested."}, "notes": ["The slab was started in the crystal's magnetic order, and no other was tried at the face.", "The surface stress is rough: in our test on one face of a metal, it went from 0.8 to 1.9 N/m with the mesh and the thickness.", "The slab's two sides differ, so its energy and stress are their means, and any pair of numbers is in the order of the terminations.", "The slab is bare and stoichiometric. A learned potential (PET-OMat) chose its cut and starting positions, from which r²SCAN relaxed it, with its middle held. A reconstruction may have been missed, and no other thickness was tried.", "The remaining notes are on the crystal's structure and ground state.", "r²SCAN can give a metal moments that are too large, or that the real one lacks, and can choose the wrong order."], "values": {"mean_surface_energy_J_per_m2": 1.26, "work_function_eV": [2.88, 2.5], "mean_tensile_surface_stress_averaged_over_directions_N_per_m": 1.3, "outer_atoms_move_out_from_slab_middle_A": [{"Sc": -0.11}, {"La": -0.33}]}, "structure": {"cell": {"a": 4.371, "c": 16.376}, "sites": [["La", "4e", 0, 0, 0.1771], ["Sc", "4c", 0, 0.5, 0], ["Ge", "4e", 0, 0, 0.382]], "relaxed_in": "r²SCAN", "starting_structure": "a calculated one from the Materials Project", "slab": {"atoms": 18, "thickness_A": 12.7, "surface_cell": {"a": 4.37, "b": 8.75, "gamma": 104.5}}}, "ground_state": {"method": "r²SCAN", "program": "dft", "energy_above_hull_meV_per_atom": 0, "magnetic_order": "ferromagnetic"}, "notes_on_the_results": {"notes": ["The cut breaks 10.8 La–Ge (3.24 Å), 10.8 La–Sc (3.63 Å), 5.4 La–La (3.91 Å), 5.4 Sc–Ge (2.92 Å) and 5.4 Sc–Sc (3.09 Å) bonds per nm², for the two new faces together.", "Another cut of this face gives 1.29 J/m², as the mean of its two sides.", "Another cut of this face gives 1.26 J/m²."]}, "run_times": {"this_property": ["The learned potential PET-OMat, first guess at the structure, which DFT may not use (6 atoms): 12 s on 4 vCPUs (AMD EPYC).", "The learned potential PET-OMat, screening and relaxations of candidate slabs, 3 runs (at most 96 atoms): from 22 s (1 face) to 62 s (12 faces) on 16 vCPUs (Intel Xeon), summing to 1.8 min.", "r²SCAN relaxation in a fixed cell, 6 runs (spin-polarised, cell with vacuum): from 23 s (12 atoms, 81 k-points, 4 steps) to 5.5 min (18 atoms, 45 k-points, 4 steps) on 16 vCPUs (AMD EPYC), summing to 22 min.", "r²SCAN single point, 11 runs (spin-polarised): from 26 s (12 atoms, 169 k-points, cell with vacuum) to 7.3 min (18 atoms, 91 k-points, cell with vacuum) on 16 vCPUs (AMD EPYC), summing to 31 min.", "Together these used 15 vCPU-hours.", "These runs were for 6 cuts of its faces together."]}}